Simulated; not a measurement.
{"formula": "CaY2S4", "space_group": "Pnma", "property": "Seebeck coefficient against doping and temperature", "of": {"carriers": "electrons"}, "method": {"name": "Boltzmann equation at a constant relaxation time, on r²SCAN's bands with spin–orbit coupling", "program": "The DFT code and BoltzTraP2 26.3.1", "known_error": "In our only tests with gaps over 1 eV in r²SCAN, on three oxides and TiCoSb, whose gaps reach 2.2 eV, it fell short of all 14 measured coefficients, typically by a third. Our checks add no k-points between the lines that a note describes, so a value can occasionally be off by several times what they show, above all where many bands cross near an edge, as in a supercell."}, "notes": ["Each mass is that of one parabolic band with as many electrons and the same conductivity or Seebeck coefficient.", "The values without an axis are for grains of all orientations side by side.", "While one sign of carrier conducts, the coefficient depends on how the relaxation time changes with energy, and not on its length. The second set of values has scattering in proportion to the density of states, which in doped crystals missed measurements by more, nearly always falling short, and sometimes had the wrong sign.", "The highest power factor is sought among the dopings of 10¹⁷ to 10²¹ per cm³ that give the coefficient the carriers' own sign, and leave the Fermi level within 0.5 eV of the gap.", "Doping only moves the Fermi level in the static crystal's bands, which is crude at 10²¹ per cm³. Phonon drag and polarons are left out, and whether the crystal can be so doped or so heated isn't calculated.", "The remaining notes are on the crystal's structure and ground state.", "The gap in r²SCAN is typically 20 to 30% too narrow, by our tests."], "caution": "Some of these results are doubtful; see the notes after them.", "structure": {"cell": {"a": 12.997, "b": 3.898, "c": 13.133}, "sites": [["Ca", "4c", 0.1298, 0.25, 0.0819], ["Y", "4c", 0.3541, 0.25, 0.2967], ["Y", "4c", 0.3917, 0.25, 0.9168], ["S", "4c", 0.0288, 0.25, 0.8824], ["S", "4c", 0.2442, 0.25, 0.4744], ["S", "4c", 0.2821, 0.25, 0.737], ["S", "4c", 0.4672, 0.25, 0.1173]], "relaxed_in": "r²SCAN", "starting_structure": "a calculated one from the Materials Project"}, "values": {"net_doping_per_cm3": [1e+18, 1e+19, 1e+20, 1e+21], "seebeck_coefficient_microvolt_per_K": {"300 K": [-429, -236, -81, null], "600 K": [-518, -322, -143, null], "900 K": [-570, -373, -185, null]}, "seebeck_coefficient_with_scattering_by_density_of_states_microvolt_per_K": {"300 K": [-385, -195, -54, null], "600 K": [-472, -276, -104, null], "900 K": [-522, -325, -141, null]}, "seebeck_coefficient_by_axis_microvolt_per_K": {"a": {"300 K": [-428, -236, -80, null], "600 K": [-519, -322, -143, null], "900 K": [-569, -372, -183, null]}, "b": {"300 K": [-428, -235, -80, null], "600 K": [-517, -321, -142, null], "900 K": [-571, -374, -187, null]}, "c": {"300 K": [-432, -240, -86, null], "600 K": [-523, -327, -144, null], "900 K": [-570, -372, -181, null]}}, "conductivity_over_relaxation_time_1e18_per_ohm_m_s": {"300 K": [0.055, 0.54, 5.3, null], "600 K": [0.053, 0.53, 5.2, null], "900 K": [0.051, 0.51, 5.0, null]}, "conductivity_over_relaxation_time_by_axis_1e18_per_ohm_m_s": {"a": {"300 K": [0.047, 0.46, 4.5, null], "600 K": [0.045, 0.45, 4.4, null], "900 K": [0.044, 0.44, 4.3, null]}, "b": {"300 K": [0.095, 0.95, 9.1, null], "600 K": [0.092, 0.92, 8.9, null], "900 K": [0.089, 0.88, 8.6, null]}, "c": {"300 K": [0.022, 0.22, 2.3, null], "600 K": [0.022, 0.22, 2.2, null], "900 K": [0.022, 0.22, 2.1, null]}}, "undoped_seebeck_coefficient_microvolt_per_K": {"900 K": -489}, "undoped_seebeck_coefficient_with_scattering_by_density_of_states_microvolt_per_K": {"900 K": -900}, "undoped_seebeck_coefficient_by_axis_microvolt_per_K": {"a": {"900 K": -738}, "b": {"900 K": -940}, "c": {"900 K": 430}}, "undoped_conductivity_over_relaxation_time_1e18_per_ohm_m_s": {"900 K": 3.7e-05}, "undoped_conductivity_over_relaxation_time_by_axis_1e18_per_ohm_m_s": {"a": {"900 K": 2.7e-05}, "b": {"900 K": 5e-05}, "c": {"900 K": 3.2e-05}}, "undoped_carriers_of_each_sign_per_cm3": {"900 K": 510000000000000.0}, "fermi_level_above_the_conduction_band_bottom_eV": {"300 K": [-0.06, 0.0, 0.12, null], "600 K": [-0.18, -0.06, 0.1, null], "900 K": [-0.32, -0.14, 0.07, null]}, "conductivity_mass_in_electron_masses": {"300 K": [0.52, 0.52, 0.53, null], "600 K": [0.53, 0.53, 0.55, null], "900 K": [0.55, 0.55, 0.56, null]}, "seebeck_mass_in_electron_masses": {"300 K": [0.6, 0.6, 0.61, null], "600 K": [0.61, 0.61, 0.61, null], "900 K": [0.61, 0.61, 0.6, null]}, "highest_power_factor_over_relaxation_time_1e10_W_per_m_K2_s": {"300 K": 3.8, "600 K": 11, "900 K": 18}, "doping_at_that_power_factor_per_cm3": {"300 K": 4e+19, "600 K": 1e+20, "900 K": 2e+20}, "seebeck_coefficient_at_that_power_factor_microvolt_per_K": {"300 K": -131, "600 K": -135, "900 K": -148}, "gap_of_these_bands_eV": 1.92}, "ground_state": {"method": "r²SCAN", "program": "dft", "energy_above_hull_meV_per_atom": 0, "magnetic_order": "none"}, "notes_on_the_results": {"notes": ["The bands have a gap of 1.92 eV, against a gap of 1.93 eV without spin–orbit coupling.", "The sums count the calculated bands' states within 1.2 eV of the band edges, with BoltzTraP2's limit on the Fermi function's argument (fd._FD_XMAX) set to 60. For the second set, our script finds the mean squared velocity at each energy in bins of 0.005 meV, on up to eight randomly shifted k-meshes.", "BoltzTraP2 interpolated the bands from 477 k-points that symmetry leaves distinct, and misses further points near the edges by about 3 meV. The crystal's lattice planes lie up to 13.1 Å apart, so each k-point near a band edge was put on a line of 16 across the zone, at right angles to those planes. As a check, the sums were repeated with lines of half as many, and with a Fourier series that is smoother from one line to the next, each time with other random shifts. That changes the given tables of Seebeck coefficients and conductivities by 5% or less, with a coefficient's size taken as at least 86 μV/K and at most 500.", "The undoped values hang on the gap, and the coefficient above all on the assumption that electrons and holes have the same relaxation time. At 900 K they hold only for a perfect crystal, since a real one's defects can outnumber so few carriers. At 300 and 600 K so few carriers cross the gap that they aren't given.", "A null Seebeck coefficient at one doping is where the Fermi level would lie over 0.5 eV beyond the gap, which wasn't calculated.", "The remaining notes are on the crystal's structure and ground state.", "Learned potentials relaxed some other structures of this formula and put them higher, and DFT didn't calculate them, so one may still be lower."]}, "run_times": {"this_property": ["r²SCAN+SOC single point with band energies, 3 runs (28 atoms, 20 k-points): from 44 s (bands at 20 k-points) to 1.9 min (bands at 81 k-points) on 16 vCPUs (AMD EPYC), summing to 4.4 min.", "r²SCAN+SOC single point with band energies, 2 runs (28 atoms, 20 k-points, bands at 175 k-points): 4.2 to 6.6 min each on 16 vCPUs (Intel Xeon).", "BoltzTraP2, band interpolation and Boltzmann transport, 3 runs (28 atoms, 25 bands): from 11 s (249 irreducible k-points) to 18 s (477 irreducible k-points) on 4 vCPUs (AMD EPYC), summing to 43 s.", "Together these used 4.1 vCPU-hours."]}}